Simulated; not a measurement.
{"formula": "Sr3ScCrO6", "space_group": "R-3c", "property": "surface energy and band edges", "of": {"face": "(1 1 -2 0)", "termination": "2 Sr, with 2 O at 0.22 Å beneath it as cut"}, "method": {"name": "r²SCAN+U (U = 1 eV on Cr) on a slab", "program": "dft", "known_error": "Magnets with a gap are untested, and on ten faces of other crystals ionisation energies were on average 0.8 eV too low in r²SCAN and 0.4 eV off in HSE06, and up to 1.7 and 1.1 too low. No slab in those tests had a U."}, "notes": ["The slab was started in the crystal's magnetic order, and no other was tried at the face.", "The band edges are the crystal's own, and leave out the face's states in the gap.", "The moments are sizes, for each element's outermost atoms, however deep those lie. Each is within a sphere whose radius is about 0.4 of its atom's shortest bond, so a change in that bond at the face changes the value by that alone.", "The cut breaks 26.2 Sr–O (2.48 to 2.72 Å) bonds per nm², for the two new faces together.", "With a U, the d or f electrons at a face may have several states, and no other was sought.", "The slab is bare and stoichiometric. A learned potential (PET-OMat) chose its cut and starting positions, from which r²SCAN+U relaxed it, with its middle held. A reconstruction may have been missed.", "The remaining notes are on the crystal's structure and ground state.", "In our tests on oxides, the gap in r²SCAN with a U missed measured ones by 0.5 eV on average, and was about as often too wide as too narrow.", "r²SCAN+U can choose the wrong magnetic order, or give one to a crystal that really has none."], "values": {"surface_energy_J_per_m2": 1.1, "ionisation_energy_eV": 3.0, "electron_affinity_eV": -0.31, "filled_surface_states_above_valence_top_eV": 0.13, "tensile_surface_stress_averaged_over_directions_N_per_m": 1.1, "outer_atoms_move_out_from_slab_middle_A": {"Sr": -0.2}, "moment_within_spheres_of_topmost_atoms_μB": {"Cr": 2.36}, "their_moment_within_spheres_in_the_crystal_μB": {"Cr": 2.39}}, "structure": {"cell": {"a": 9.696, "c": 10.926}, "sites": [["Sr", "18e", 0.3659, 0, 0.25], ["Sc", "6a", 0, 0, 0.25], ["Cr", "6b", 0, 0, 0], ["O", "36f", 0.0194, 0.1698, 0.3846]], "relaxed_in": "r²SCAN+U (U = 1 eV on Cr)", "starting_structure": "a calculated one from the Materials Cloud three-dimensional crystals database, as copied in the data set Massive Atomic Diversity", "slab": {"atoms": 110, "thickness_A": 24.2, "surface_cell": {"a": 6.68, "b": 9.19, "gamma": 94.5}}}, "ground_state": {"method": "r²SCAN+U", "program": "dft", "energy_above_hull_meV_per_atom": 0, "magnetic_order": "antiferromagnetic"}, "notes_on_the_results": {"notes": ["The slab's lowest empty level lies 1.0 eV below the crystal's conduction band. It isn't counted as a state of the face, since it is bound by under 0.7 eV, if at all, and so probably spreads into the vacuum.", "A calculation of the band edges in HSE06 failed."]}, "run_times": {"this_property": ["The learned potential PET-OMat, first guess at the structure, which DFT may not use (22 atoms): 9 s on 4 vCPUs (Intel Xeon).", "The learned potential PET-OMat, screening and relaxations of candidate slabs, 4 runs: from 60 s (at most 96 atoms, 1 face) to 5.2 min (at most 96 atoms, 10 faces) on 16 vCPUs, summing to 10 min.", "r²SCAN+U relaxation in a fixed cell, 6 runs (spin-polarised, cell with vacuum): from 66 s (66 atoms, 6 k-points, 5 steps) to 8.9 min (66 atoms, 24 k-points, 7 steps) on 16 vCPUs (AMD EPYC), summing to 27 min.", "r²SCAN+U relaxation in a fixed cell (110 atoms, 24 k-points, spin-polarised, cell with vacuum, 7 steps): 16 min on 32 vCPUs (AMD EPYC).", "r²SCAN+U single point, 14 runs (spin-polarised): from 30 s (44 atoms, 24 k-points) to 11 min (66 atoms, 54 k-points, cell with vacuum) on 16 vCPUs (AMD EPYC), summing to 44 min.", "r²SCAN+U single point, 3 runs (22 atoms, spin-polarised): from 34 s (45 k-points) to 42 s (54 k-points) on 4 vCPUs (AMD EPYC), summing to 1.8 min.", "r²SCAN+U single point, 3 runs (spin-polarised, cell with vacuum): from 10 min (66 atoms, 81 k-points) to 18 min (110 atoms, 54 k-points) on 32 vCPUs (AMD EPYC), summing to 42 min.", "r²SCAN+U single point with band energies, 2 runs (bands at 17 k-points, spin-polarised, cell with vacuum): 4.5 min (110 atoms, 9 k-points) and 5.2 min (132 atoms, 6 k-points) on 16 vCPUs (AMD EPYC).", "r²SCAN+U single point with band energies (22 atoms, 3×3×3 k-mesh, bands at 1 k-point, spin-polarised): 15 s on 4 vCPUs (AMD EPYC).", "r²SCAN+U single point with band energies (110 atoms, 54 k-points, bands at 17 k-points, spin-polarised, cell with vacuum): 20 min on 32 vCPUs (AMD EPYC).", "HSE06 single point with band energies (22 atoms, 3×3×3 k-mesh, bands at 2 k-points, spin-polarised): 54 s on 16 vCPUs (AMD EPYC).", "HSE06 single point, unfinished, 2 runs (66 atoms, spin-polarised, cell with vacuum): 5.0 h (4 k-points) and 7.5 h (9 k-points) on 16 vCPUs (AMD EPYC).", "HSE06 single point (88 atoms, 2 k-points, spin-polarised, cell with vacuum): 31 min on 32 vCPUs (AMD EPYC).", "Together these used 283 vCPU-hours.", "These runs were for 5 cuts of its faces together."]}}